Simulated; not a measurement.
{"formula": "CdTe", "space_group": "F-43m", "property": "relaxed structure and ground state", "method": {"name": "revPBE", "program": "dft", "in_general": "The crystal is relaxed with density functional theory in a plane-wave PAW code, using revPBE, a GGA functional, with spin. DFT starts from a learned potential's guess (PET-MAD or PET-OMat) where that lies near the starting structure, and from the starting structure too where the guess goes far. A few collinear magnetic orders are tried wherever a moment survives, and the relaxation keeps the starting symmetry unless such an order lowers it. All this is at 0 K, for perfectly ordered crystals, without zero-point energy, spin–orbit coupling, a Hubbard U or long-range dispersion forces.", "caveats": ["Spin–orbit coupling, which is left out, may narrow this gap. In our tests on 257 tellurides, pooled over methods from PBE and r²SCAN to hybrids and G₀W₀, it took 0.2 eV off the gap in the median, and up to 0.6."]}, "structure": {"cell": {"a": 6.691}, "sites": [["Cd", "4a", 0, 0, 0], ["Te", "4c", 0.25, 0.25, 0.25]], "relaxed_in": "revPBE", "starting_structure": "a measured one from the Crystallography Open Database", "before_relaxation": {"space_group": "F-43m", "cell": {"a": 6.48}, "sites": [["Cd", "4a", 0, 0, 0], ["Te", "4c", 0.25, 0.25, 0.25]]}}, "values": {"volume_Å3_per_atom": 37.44, "density_g_per_cm3": 5.32, "formation_energy_eV_per_atom": -0.505, "band_gap_eV": 0.6, "least_direct_gap_eV": 0.6, "magnetic_order": "none"}, "measured": ["Measured at an unlisted temperature: a = 6.480 Å (Wyckoff, Crystal Structures, volume 1, 1963; COD 9008840). The relaxed volume is 10.1% larger."], "notes_on_the_results": {"notes": ["Relaxed CdTe: space group F-43m, 2 atoms in the primitive cell, 37.44 Å³ per atom, 5.32 g/cm³", "Neighbours: Cd has 4 Te at 2.90 Å [CdTe₄ tetrahedron]. Te has 4 Cd at 2.90 Å.", "Formation energy: −0.505 eV per atom, from hcp Cd (space group P6_3/mmc) and trigonal Te (space group P3_121).", "Magnetism: no moments survive from a start with parallel spins.", "Band gap (revPBE): 0.60 eV, direct, at Γ. Spin–orbit coupling, which is left out, may narrow this gap. In our tests on 257 tellurides, pooled over methods from PBE and r²SCAN to hybrids and G₀W₀, it took 0.2 eV off the gap in the median, and up to 0.6."]}, "run_times": {"this_calculation": ["revPBE single point, 2 runs (2 atoms): 2 s (12×12×12 k-mesh) and 3 s (5×5×5 k-mesh, spin-polarised) on 4 vCPUs (Intel Xeon).", "revPBE relaxation, 2 runs (2 atoms): 2 s (8×8×8 k-mesh, 2 steps) and 8 s (7×7×7 k-mesh, 7 steps) on 4 vCPUs (Intel Xeon).", "revPBE single point with band energies, 2 runs (2 atoms, 7×7×7 k-mesh): 1 s (bands at 2 k-points) and 3 s (bands at 68 k-points) on 4 vCPUs (Intel Xeon).", "Together these used 76 vCPU-seconds."]}}